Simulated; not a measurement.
{"formula": "NaW2O5(AsO4)", "space_group": "P2_12_12_1", "property": "point defect", "of": {"defect": "Nb on W's site", "site": ["W", "4a", 0.1116, 0.1091, 0.6547]}, "method": {"name": "HSE06 supercell at one k-point, with the atoms held where r²SCAN left them after a search in PBEsol, and corrected for its size", "program": "VASP 6.6.1, with our DFT code for the band gap and the permittivities, and pydefect 0.10.1 for the correction"}, "notes": ["Where Nb has a partly filled d or f shell, its levels are less sure, since its structures and spins come from semilocal functionals, and a hybrid too can misplace such a shell.", "Only the nearest neighbours are listed, so longer bonds may be left out.", "In such a compound of W, HSE06's gap may be too wide as well as too narrow, and the levels' depths err with it.", "The remaining notes are on the crystal's structure and ground state.", "The gap in r²SCAN is typically 20 to 30% too narrow, by our tests."], "caution": "Some of these results are doubtful; see the notes after them.", "structure": {"cell": {"a": 4.91, "b": 8.693, "c": 16.613}, "sites": [["Na", "4a", 0.18, 0.0179, 0.3908], ["W", "4a", 0.1116, 0.1091, 0.6547], ["W", "4a", 0.1389, 0.6178, 0.4567], ["As", "4a", 0.1308, 0.2292, 0.2293], ["O", "4a", 0.0131, 0.2709, 0.1381], ["O", "4a", 0.048, 0.7514, 0.8991], ["O", "4a", 0.1048, 0.649, 0.7457], ["O", "4a", 0.1048, 0.7521, 0.1965], ["O", "4a", 0.1295, 0.4466, 0.8708], ["O", "4a", 0.1356, 0.9726, 0.0822], ["O", "4a", 0.1542, 0.2028, 0.9781], ["O", "4a", 0.2195, 0.4987, 0.0285], ["O", "4a", 0.2206, 0.0453, 0.2437]], "relaxed_in": "r²SCAN", "starting_structure": "a calculated one from the Materials Project"}, "values": {"host_band_gap_eV": 3.22, "stable_charges": null, "transition_levels": [{"charges": "+2/-1", "above_valence_band_eV": null, "below_conduction_band_eV": null}]}, "ground_state": {"method": "r²SCAN", "program": "our DFT code", "energy_above_hull_meV_per_atom": 0, "magnetic_order": "none"}, "notes_on_the_results": {"notes": ["Charges from +3 to −1 were calculated, in a supercell of 104 atoms whose images lie 9.8 Å apart. There, at one mean-value k-point, away from Γ, VASP relaxed 16 defect structures with PBEsol, and then, with r²SCAN, the best at each charge that the defect held. A relaxation stops, often at its first step in the second functional, once it is predicted to gain under 4 meV more in the first or 8 meV in the second, and that gain is counted. One that runs out of steps may have up to 50 meV left. The size correction (after Kumagai and Oba) uses a static permittivity of 14 to 114 by axis. Of two sites it is on the one that is lowest at a charge of −1, by 0.08 eV in PBEsol. Its other charges were started only there, and on another site its levels may differ.", "VASP then ran HSE06 on five of the defect's structures and on the perfect cell, with the atoms held. Those are the states that were stable in r²SCAN or might become so, with any other spin that lay lowest in PBEsol but that neither of the two could hold, and the hybrid hasn't tested any other charge. The valence-band top is the perfect cell's highest level, moved by r²SCAN's step from its k-point to the true top, and the gap of 3.2 eV is HSE06's by our DFT code. These values leave out spin–orbit coupling, which narrows the ground state's gap by 0.02 eV.", "The study in r²SCAN has these doubts. The closed shell at a charge of +1 came out unstable beside a stable open one, from whose structure it wasn't started. So a lower form or spin of it may have been missed, and its energy and levels aren't settled. The hybrid ran only on its structures, so a level beside a charge of +1 isn't settled here either.", "As the Fermi level rises through the gap, the defect's charge seems to go from +2 to −1. (+2/−1) isn't settled, and came out 1.19 eV above the valence-band top and 2.03 eV below the conduction-band bottom. It takes more than one electron at once (negative U), and there the charge +1 lies 0.14 eV higher and 0 lies 1.01 eV higher.", "Counting from the valence-band top, the study from r²SCAN's energies, in the same gap, has (+2/−1) at 1.12 eV. Not all of that study's levels are settled.", "At a charge of −1, it has 5 O at 1.76 to 2.05 Å, where W had 5 O at 1.72 to 2.00 Å. At a charge of +2, with one unpaired electron and 89% of the atoms' spin on two O, it has 6 O at 1.88 to 2.21 Å, where W had 5 O at 1.72 to 2.00 Å, and lies 0.5 Å off the site, and one O atom has moved 1.0 Å off its site, and two O have formed a bond of 1.36 Å.", "At a charge of +2, HSE06 leaves a force of 1.7 eV/Å, net of any in the perfect cell, on an atom, so that state might gain up to some tenths of an eV by relaxing."], "on_the_method": {"known_error": "Only two deep acceptors' levels were checked, which were 0.06 and 0.13 eV deeper than measured."}}, "run_times": {"this_property": ["Our DFT code, r²SCAN single point (52 atoms, 12 k-points): 44 s on 4 vCPUs (AMD EPYC).", "Our DFT code, HSE06 single point (52 atoms, 18 k-points): 5.4 min on 32 vCPUs (AMD EPYC).", "Our DFT code, r²SCAN single point with band energies (52 atoms, 30 k-points, bands at 4 k-points): 25 s on 16 vCPUs (AMD EPYC).", "Our DFT code, r²SCAN DFPT Γ-point phonons, permittivity and Born charges with their ground state (52 atoms, 30 k-points, further k-points of its own for the field's response): 9.4 min on 16 vCPUs (AMD EPYC).", "pydefect, finite-size charge corrections, 29 runs: 2 to 4 s each on 4 vCPUs, summing to 87 s.", "Its runs, timed or not, include those on the perfect crystal, and the semilocal search for the defect's structures."]}}